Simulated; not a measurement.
{"formula": "Cs2NaOs3O12", "space_group": "R-3m", "property": "relaxed structure and formation energy", "method": {"name": "r²SCAN", "program": "dft", "known_error": "On oxides and halides in our tests, it missed measured formation enthalpies by 0.07 eV per atom and volumes by 1% on average. Its competing phases and elements may have used any of our builds. Put on one zero, their energies agreed within 0.13 meV per atom in nine of ten, but about one magnetic run in fifty ended in another state."}, "notes": ["A learned potential took the relaxation's first steps, and DFT finished it. No distortion of lower symmetry was looked for, except any that an order of spins or orbitals brings, so the crystal may be unstable against one.", "The values with spin–orbit coupling rest on a further run, with no atom moved. All the others leave it out.", "The hull is built from a list of measured and predicted phases of these elements, in the same method. Most of those were relaxed by a learned potential and then loosely by DFT, which in a few left the potential's cell as it was.", "In our tests the cohesive energies of 22 transition metals missed by 0.4 eV per atom on average, and a compound carries its elements' errors in proportion.", "The states at the Fermi level are averaged over about 0.1 eV.", "A label such as O1 counts that element's sites, in the structure's order.", "The formation energy is relative to bcc Cs, bcc Na, hcp Os and O₂ molecules.", "Our list of phases has no other structure of this formula, so none was compared."], "structure": {"cell": {"a": 7.269, "c": 18.997}, "sites": [["Cs", "6c", 0, 0, 0.3844], ["Na", "3a", 0, 0, 0], ["Os", "9d", 0.5, 0, 0.5], ["O", "18h", 0.1271, 0.8729, 0.1806], ["O", "18h", 0.1405, 0.8595, 0.9248]], "relaxed_in": "r²SCAN", "before_relaxation": {"source": "a calculated one from the Alexandria database", "space_group": "R-3m", "cell": {"a": 7.365, "c": 19.416}, "sites": [["Cs", "6c", 0, 0, 0.3848], ["Na", "3a", 0, 0, 0], ["Os", "9d", 0.5, 0, 0.5], ["O", "18h", 0.1274, 0.8726, 0.1802], ["O", "18h", 0.1411, 0.8589, 0.9244]]}}, "values": {"formation_energy_eV_per_atom": -1.351, "energy_above_hull_meV_per_atom": 29, "cohesive_energy_eV_per_atom": 4.73, "band_gap_eV": 0.0, "states_at_fermi_level_per_eV_per_atom": 0.1, "unenhanced_sommerfeld_coefficient_mJ_per_K2_per_mol_of_atoms": 0.24, "density_g_per_cm3": 6.03, "volume_Å3_per_atom": 16.1, "magnetic_order": "none", "formation_energy_with_spin_orbit_eV_per_atom": -1.353, "band_gap_with_spin_orbit_eV": 0.0, "states_at_fermi_level_with_spin_orbit_per_eV_per_atom": 0.14, "dimensions_of_bonding": 3, "is_polar": false, "nearest_neighbours_Å": {"Os–O": 1.77, "Na–O": 2.27, "Cs–O": 3.24}, "neighbours": {"Cs": "15 O at 3.24 to 3.68 Å [3 more O at 4.19 Å]", "Na": "6 O at 2.27 Å [NaO₆ octahedron, angles 85 to 95°]", "Os": "6 O (2 at 1.77 and 4 at 1.92 Å) [OsO₆ octahedron]", "O1": "2 Os at 1.92 Å (143° apart) and 2 Cs at 3.24 and 3.58 Å", "O2": "1 Os at 1.77 Å, 1 Na at 2.27 Å and 3 Cs (1 at 3.41 and 2 at 3.68 Å)"}, "shortest_distances_of_other_pairs_Å": {"Os–Os": 3.63, "Na–Os": 3.8}, "lowest_mixture_of_other_formulas": [{"formula": "CsOsO4", "space_group": "Pnma", "share_of_atoms": 0.667, "formation_energy_eV_per_atom": -1.395, "structure_is_by_analogy": true}, {"formula": "NaOsO4", "space_group": "I4_1/a", "share_of_atoms": 0.333, "formation_energy_eV_per_atom": -1.349, "structure_is_by_analogy": true}], "energy_above_that_mixture_meV_per_atom": 29}, "notes_on_the_results": {"notes": ["Through its 6 O, Na shares corners with 6 Os. Through its 6 O, Os shares corners with 2 Na and 4 Os (Os–O–Os 143°). That count leaves out Cs.", "Weak moments appear on a coarse mesh of k-points, but the finest leaves only a net 0.20 μB in its cell of 18 atoms, which counts as a trace."]}, "run_times": {"relaxation_and_ground_state": ["The learned potential PET-MAD, first guess at the structure, which DFT may not use (18 atoms): 14 s on 4 vCPUs (Intel Xeon).", "r²SCAN single point, 5 runs (18 atoms): from 9 s (4×4×4 k-mesh, light settings) to 30 s (50 k-points, spin-polarised) on 4 vCPUs (Intel Xeon), summing to 86 s.", "r²SCAN single point, 7 runs (spin-polarised): from 11 s to 33 s (both of those: 36 atoms, 32 k-points, light settings) on 16 vCPUs (Intel Xeon), summing to 2.7 min.", "r²SCAN relaxation (18 atoms, 5×5×5 k-mesh, spin-polarised, 7 steps): 24 s on 16 vCPUs (Intel Xeon).", "r²SCAN single point with band energies (18 atoms, 196 k-points, bands at 101 k-points): 23 s on 16 vCPUs (Intel Xeon).", "r²SCAN single point with density of states (18 atoms, 4×4×4 k-mesh, 8×8×8 k-mesh for the density of states): 21 s on 16 vCPUs (Intel Xeon).", "r²SCAN+SOC single point with density of states (18 atoms, 4×4×4 k-mesh, 8×8×8 k-mesh for the density of states): 35 s on 16 vCPUs (Intel Xeon).", "Together these used 78 vCPU-minutes."]}}